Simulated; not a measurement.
{"formula": "MgV2O6", "space_group": "Pbcn", "property": "point defect", "of": {"defect": "interstitial V"}, "method": {"name": "HSE06 supercell at one k-point, with the atoms held where r²SCAN left them after a search in PBEsol, and corrected for its size", "program": "VASP 6.6.1, with our DFT code for the band gap and the permittivities, and pydefect 0.10.1 for the correction", "known_error": "This sort of defect wasn't checked systematically, but donors' levels deeper than 0.1 eV were 0.3 eV from measured ones on average, and anion vacancies' 0.5 eV."}, "notes": ["Charges from +5 to −1 were calculated, in a supercell of 144 atoms whose images lie 11.1 Å apart. There, at one mean-value k-point, away from Γ, VASP relaxed 31 defect structures with PBEsol, and then, with r²SCAN, the best at each charge that the defect held. A relaxation stops, often at its first step in the second functional, once it is predicted to gain under 4 meV more in the first or 8 meV in the second, and that gain is counted. One that runs out of steps may have up to 50 meV left. The size correction (after Kumagai and Oba) uses a static permittivity of 17 to 29 by axis.", "VASP then ran HSE06 on six of the defect's structures and on the perfect cell, with the atoms held. Those are the states that were stable in r²SCAN or might become so, and the hybrid hasn't tested any other charge. The valence-band top is the perfect cell's highest level, moved by r²SCAN's step from its k-point to the true top, and the gap of 3.6 eV is HSE06's by our DFT code.", "Only its likeliest places were calculated, so a lower one may have been missed. Only the nearest neighbours are listed, so longer bonds may be left out.", "In such a compound of V, HSE06's gap may be too wide as well as too narrow, and the levels' depths err with it.", "The remaining notes are on the crystal's structure and ground state.", "A real form can lie above another if it is made at high pressure or temperature. DFT can also misrank two forms, as r²SCAN puts rutile above anatase, and hcp Co above bcc.", "In our tests on thirteen oxides of pentavalent V, the gap in r²SCAN was from 13% narrower than the measured one to 30% wider, and more often wider."], "caution": "Some of these results are doubtful; see the notes after them.", "structure": {"cell": {"a": 13.548, "b": 5.57, "c": 4.8}, "sites": [["Mg", "4c", 0, 0.1825, 0.25], ["V", "8d", 0.1624, 0.3154, 0.7452], ["O", "8d", 0.0837, 0.1219, 0.6022], ["O", "8d", 0.0986, 0.401, 0.0476], ["O", "8d", 0.2464, 0.3617, 0.4021]], "relaxed_in": "r²SCAN", "starting_structure": "a calculated one from the Materials Project"}, "values": {"host_band_gap_eV": 3.56, "stable_charges": [5, 4, 0], "further_charges_may_be_stable": true, "transition_levels": [{"charges": "+5/+4", "above_valence_band_eV": 1.74, "below_conduction_band_eV": 1.82}, {"charges": "+4/0", "above_valence_band_eV": 2.23, "below_conduction_band_eV": 1.33}]}, "ground_state": {"method": "r²SCAN", "program": "our DFT code", "energy_above_hull_meV_per_atom": 21, "magnetic_order": "none"}, "notes_on_the_results": {"notes": ["As the Fermi level rises through the gap, the defect's charge goes from +5 to +4, then 0. (+5/+4) lies 1.74 eV above the valence-band top and 1.82 eV below the conduction-band bottom. (+4/0) lies 2.23 eV above the valence-band top and 1.33 eV below the conduction-band bottom. It takes more than one electron at once (negative U), and there the charge +3 lies 0.32 eV higher, +2 lies 0.01 eV higher and +1 lies 0.26 eV higher. No negative state was found to be stable in the gap.", "Counting from the valence-band top, the study from r²SCAN's energies, in the same gap, has (+5/+4) at 2.05 eV; (+4/+2) at 2.40 eV; (+2/+1) at 2.52 eV; (+1/0) at 2.52 eV.", "At a charge of +4, with one unpaired electron and 85% of the atoms' spin on one V, it has 6 O at 1.86 to 1.93 Å. At a charge of +5, it has 6 O at 1.79 to 1.92 Å. At a charge of 0, with five unpaired electrons and 81% of the atoms' spin on five V, it has 6 O at 1.87 to 1.94 Å.", "At a charge of +1, HSE06 leaves a force of 2.6 eV/Å, net of any in the perfect cell, on an atom of a localised state that misses being stable by 0.26 eV, so that state might gain up to some tenths of an eV by relaxing.", "Where V has a partly filled d or f shell, its levels are less sure, since its structures and spins are r²SCAN's, and a hybrid too can misplace such a shell. At a charge of +5 the correction for the cell's size is 1.2 eV. It takes the charge as a point, and hasn't been tested here at so high a charge, so what rests on that state is less sure than usual.", "The remaining notes are on the crystal's structure and ground state.", "The crystal lies 21 meV per atom above another structure of this formula, one built by analogy with a form of NiV₂O₆, in space group C2/c.", "Another structure of this formula, a measured one (COD 1522587) in space group C2/m, lies 8 meV per atom below the crystal."]}, "run_times": {"this_property": ["Our DFT code, r²SCAN single point (36 atoms, 24 k-points): 20 s on 4 vCPUs (AMD EPYC).", "Our DFT code, HSE06 single point with band energies (36 atoms, 24 k-points, bands at 2 k-points): 2.7 min on 16 vCPUs (AMD EPYC).", "Our DFT code, r²SCAN single point with band energies (36 atoms, 64 k-points, bands at 4 k-points): 12 s on 16 vCPUs (AMD EPYC).", "Our DFT code, r²SCAN DFPT Γ-point phonons, permittivity and Born charges with their ground state (36 atoms, 40 k-points, further k-points of its own for the field's response): 2.1 min on 16 vCPUs (AMD EPYC).", "pydefect, finite-size charge corrections, 39 runs: 1 to 4 s each on 4 vCPUs, summing to 1.9 min.", "Its runs, timed or not, include those on the perfect crystal, and the semilocal search for the defect's structures."]}}